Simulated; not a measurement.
{"formula": "Ca2Pd5Zn12", "space_group": "R-3m", "property": "plasma frequency and Fermi velocity", "method": {"name": "r²SCAN", "program": "The DFT code and BoltzTraP2 26.3.1", "known_error": "In our tests on 28 metals, its plasma frequencies missed the measured ones by 13% in the median and were mostly too high, most of all in the magnets Fe and FeSn, at 1.7 and 2.6 times the measured."}, "notes": ["BoltzTraP2 interpolated the bands from 1353 irreducible k-points. The sums over the Fermi surface are at 300 K, without spin–orbit coupling. The plasma frequency is Drude's, unscreened. All electrons are taken to have one mean free path λ, which isn't calculated. Correlations that make electrons heavier are left out."], "values": {"plasma_frequency_eV": 4.45, "rms_fermi_velocity_1e5_m_per_s": 5.75, "resistivity_times_mean_free_path_1e-16_ohm_m2": 15.2, "lowest_plasma_frequency_eV": 4.05, "highest_plasma_frequency_eV": 5.16, "resistivity_times_mean_free_path_along_best_axis_1e-16_ohm_m2": 11.8, "resistivity_times_mean_free_path_along_worst_axis_1e-16_ohm_m2": 17.8}, "structure": {"cell": {"a": 9.072, "c": 13.028}, "sites": [["Ca", "6c", 0, 0, 0.3314], ["Pd", "6c", 0, 0, 0.1031], ["Pd", "9d", 0.5, 0, 0.5], ["Zn", "18f", 0.2869, 0, 0], ["Zn", "18h", 0.1651, 0.8349, 0.1801]], "relaxed_in": "r²SCAN", "starting_structure": "a calculated one from the Alexandria database"}, "ground_state": {"method": "r²SCAN", "program": "dft", "energy_above_hull_meV_per_atom": 66, "magnetic_order": "none"}, "notes_on_the_results": {"notes": ["The plasma frequency is 4.05 eV in the ab plane and 5.16 along c, with a root mean square of 4.45. On their own k-mesh, these sums have 0.37 states per eV and atom at the Fermi level.", "The resistivity times λ is 17.8 × 10⁻¹⁶ Ω m² in the ab plane and 11.8 along c, with a harmonic mean of 15.2."]}, "run_times": {"this_property": ["r²SCAN single point with band energies, 10 runs (19 atoms, 175 k-points): from 20 s (bands at 35 k-points) to 3.6 min (bands at 676 k-points) on 16 vCPUs (Intel Xeon), summing to 16 min.", "BoltzTraP2, band interpolation and Boltzmann transport, 5 runs (19 atoms, 8 bands): from 3 s (35 irreducible k-points) to 16 s (1,353 irreducible k-points) on 4 vCPUs (AMD EPYC), summing to 40 s.", "Together these used 4.4 vCPU-hours."]}}